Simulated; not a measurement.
{"formula": "TaRu3", "space_group": "P-6m2", "property": "dilute substitutional solute", "of": {"solute": "Si"}, "method": {"name": "r²SCAN supercell, relaxed in a fixed cell and corrected for its strain", "program": "dft", "known_error": "In pure non-magnetic metals, plain r²SCAN missed 22 measured heats of solution by 0.13 eV on average and up to 0.5, 32 changes of volume by 0.6 Å³ and up to 3.8, with transition metals' the worst, and 18 bindings with a vacancy by 0.07 eV and up to 0.2, and all three heats at saturation were 0.3 to 0.7 eV too high; no compound was checked."}, "notes": ["One atom of Si took the place of one of Ta or Ru in a supercell of 48 atoms that repeats every 9.5 Å, and the atoms were relaxed in the fixed cell. Each of three unlike sites was calculated.", "No site between the atoms was calculated. Each relaxation kept its starting symmetry, so a lower form with less would have been missed. Zero-point motion and the entropy of vibrations are left out.", "An element's sites are numbered in the order in which the structure lists them.", "The values leave out spin–orbit coupling."], "caution": "The crystal's structure or ground state is in some doubt; see the notes after the results.", "values": {"replaces": "Ta", "heat_of_solution_from_its_element_eV": -2.4, "chemical_potential_of_the_replaced_atom_for_that_heat_from_its_element_eV": -1.07, "heat_of_solution_at_saturation_eV": -0.49, "change_of_volume_Å3_per_solute_atom": -5.5}, "structure": {"cell": {"a": 2.754, "c": 8.909}, "sites": [["Ta", "1a", 0, 0, 0], ["Ru", "1b", 0, 0, 0.5], ["Ru", "2h", "1/3", "2/3", 0.2661]], "relaxed_in": "r²SCAN", "starting_structure": "an ordered model of a disordered alloy, made by putting other elements into a structure from the Materials Project or the Crystallography Open Database and relaxing it with the learned potential PET-OMat"}, "ground_state": {"method": "r²SCAN", "program": "dft", "energy_above_hull_meV_per_atom": 311, "magnetic_order": "none"}, "notes_on_the_results": {"notes": ["Its heat of solution on Ta is −2.40 eV, counted from Si (space group Fd-3m), so dissolving it gives off heat. That is for the growth of the host that favours the solute most, with a chemical potential, counted from the element at 0 K, of −1.07 eV for Ta, in equilibrium with elemental Ru. It would be −0.65 eV on Ru2 and −0.40 eV on Ru1, in the growth that favours each. At saturation the heat on Ta is −0.49 eV, with chemical potentials, counted from the elements at 0 K, of −1.90 eV for Si and −1.07 eV for Ta, in equilibrium with elemental Ru and solid Ta₂Ru₅Si (structure by analogy). That heat depends on how stable solid Ta₂Ru₅Si really is, for which only a predicted structure was used. With little or no cost even then, it may dissolve far beyond the dilute limit, or form a compound that isn't listed. The host lies 311 meV per atom above its competing phases, which set the chemical potentials. Its own atoms' are on average that much higher, and one element's may be several times that, which would shift the heats.", "Relaxing moves the nearest atoms: 6 Ta by 0.08 Å inwards on average; 6 Ru by 0.01 Å inwards on average. By the cell's stress and the host's bulk modulus, each atom of Si would shrink the crystal by 5.5 Å³, or 38% of a mean atom's volume. For the fixed cell's strain, 0.03 eV has been taken off its energy there. No moment was put on the solute.", "The remaining notes are on the crystal's structure and ground state.", "Another structure of this formula, one from the Materials Project in space group Pm-3m, lies 246 meV per atom below the crystal."]}, "run_times": {"this_property": ["Choice of a supercell: 5 s on 16 vCPUs (AMD EPYC).", "r²SCAN single point, 3 runs (4 atoms, 2,592 k-points): 9 to 12 s each on 4 vCPUs, summing to 32 s.", "r²SCAN single point, 6 runs (48 atoms): from 44 s (25 k-points, spin-polarised) to 2.0 min (6×6×6 k-mesh) on 16 vCPUs (AMD EPYC), summing to 7.5 min.", "r²SCAN relaxation in a fixed cell, 6 runs (48 atoms, 25 k-points): from 27 s to 72 s (both of those: 4 steps) on 16 vCPUs (AMD EPYC), summing to 4.0 min.", "Together these used 3.1 vCPU-hours.", "Its runs, timed or not, include those on the perfect crystal, but not any shared ones behind its elements' energies and its competing phases."]}}